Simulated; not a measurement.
{"material": "amorphous Zr₉₀Al₁₀ oxynitride with 25% N", "nominal_atomic_percent": {"Al": 3.66, "N": 15.85, "O": 47.56, "Zr": 32.93}, "how_its_cells_were_made": "The learned potential PET-MAD-S 1.6 cooled 6 melts of about 99 atoms (starting temperature 3800 to 4100 K) at 84 to 760 K/ps, with its pressure corrected to DFT's, to 45% of their starting temperature, and then to 300 K in a few ps. VASP, in r²SCAN+rVV10 without spin, then relaxed each glass's atoms and volume at 0 K. Springs kept the hot anions from pairing. So fast a quench leaves more disorder than a real glass has, and the composition may really crystallise or unmix.", "cell": "Number 3 of 6. One cell's values scatter about the glass's.", "atoms_in_the_cell": {"Al": 3, "N": 15, "O": 46, "Zr": 32}, "structure": {"method": "A learned potential's quench, last relaxed in r²SCAN+rVV10 by our DFT code.", "cubic_cell_side_angstrom": 10.745, "positions_angstrom": {"Al": [[10.29, 7.9, 7.35], [1.41, 9.88, 5.99], [4.33, 5.3, 2.34]], "N": [[6.59, 7.99, 6.16], [5.5, 3.22, 5.6], [6.78, 1.0, 0.58], [4.7, 8.54, 4.0], [2.96, 4.56, 7.77], [4.68, 1.39, 3.56], [2.87, 10.62, 2.13], [7.57, 8.15, 0.89], [7.78, 10.42, 5.19], [4.07, 2.1, 0.53], [10.54, 8.82, 5.81], [7.81, 4.83, 6.28], [7.62, 2.77, 3.81], [0.09, 6.19, 6.97], [1.12, 2.21, 2.45]], "O": [[9.14, 10.19, 10.6], [4.8, 4.59, 10.19], [10.63, 3.49, 7.45], [4.69, 6.83, 1.56], [3.58, 10.63, 9.44], [9.67, 2.35, 9.68], [1.86, 5.34, 4.95], [10.22, 7.48, 0.83], [1.56, 2.87, 10.08], [2.25, 2.04, 7.83], [5.24, 9.99, 7.29], [2.65, 5.01, 1.9], [9.87, 6.26, 4.38], [0.2, 8.22, 8.98], [3.17, 10.68, 5.67], [6.53, 10.32, 2.95], [8.61, 8.13, 7.91], [7.24, 6.47, 3.51], [0.77, 0.3, 4.77], [8.86, 8.67, 3.21], [2.2, 8.17, 0.47], [10.39, 3.54, 4.32], [7.23, 1.35, 7.46], [10.69, 5.21, 10.13], [5.75, 7.31, 9.39], [3.5, 8.24, 8.58], [4.62, 5.29, 4.08], [5.8, 4.35, 2.02], [2.67, 3.02, 4.63], [9.51, 0.3, 8.04], [0.99, 0.23, 10.2], [7.24, 3.2, 9.54], [4.81, 2.2, 8.28], [2.29, 8.32, 5.77], [8.06, 6.1, 9.48], [1.71, 7.53, 2.97], [0.02, 5.24, 2.15], [4.14, 6.52, 6.54], [5.76, 5.12, 7.91], [8.7, 3.06, 1.18], [7.06, 9.89, 9.17], [1.57, 10.35, 7.69], [9.39, 0.48, 2.68], [4.85, 9.32, 0.78], [2.32, 5.93, 9.81], [8.09, 5.44, 1.15]], "Zr": [[8.95, 4.28, 10.36], [8.08, 1.09, 9.42], [2.0, 1.4, 0.82], [7.97, 10.22, 1.52], [0.96, 7.13, 4.82], [9.12, 6.67, 2.45], [6.41, 1.35, 4.57], [9.83, 4.68, 5.89], [4.93, 0.47, 1.77], [7.42, 9.79, 7.09], [6.77, 8.43, 4.12], [1.24, 6.31, 0.79], [0.99, 4.97, 8.37], [1.42, 4.06, 3.28], [5.16, 9.3, 9.55], [3.64, 4.5, 5.75], [2.63, 1.08, 3.93], [3.42, 3.21, 9.39], [9.48, 2.46, 2.82], [0.37, 1.46, 8.55], [4.04, 6.19, 8.64], [3.6, 0.65, 7.55], [9.65, 10.08, 4.46], [4.32, 8.46, 6.0], [3.41, 8.51, 2.24], [5.94, 3.04, 0.48], [6.48, 3.25, 7.39], [6.48, 6.55, 0.49], [7.22, 6.43, 7.51], [9.03, 8.26, 10.07], [1.87, 9.24, 9.52], [6.6, 4.52, 4.25]]}}, "density": {"method": "The volume that VASP's r²SCAN+rVV10 gave after the learned potential's quench.", "known_error": "It was 4% from the measured density (root mean square) in 45 oxide glasses and dense films.", "g_per_cm3": 5.28}, "thermal_conductivity": {"method": "Calculated by the harmonic theory of Allen and Feldman, in r²SCAN+rVV10 without spin, by our plane-wave PAW DFT code. That relaxed the cell's atoms again at its volume, to 0.003 eV/Å, and found its force constants by perturbation theory, at 500 eV and Γ. They were interpolated to 4×4×4 wavevectors, with the long-ranged forces of the Born charges. A mode's diffusivity sums its couplings to the others by the heat flux, and we gave that sum's delta function a Gaussian's standard deviation of 1.2 meV, which is four spacings of the lower half of the modes. The modes have Bose–Einstein statistics, and the structure is frozen at every temperature. Anharmonicity, the long free paths of sound waves, any electrons' heat and a film's interfaces are left out.", "known_error": "It usually reads low, and it failed its check on films. For about 55 bulk oxide glasses at room temperature, it gave a median 0.8 of the measured value, and 0.65 to 1.1 for eight in ten. About a quarter of those were measured as diffusivities, which we multiplied by our own heat capacities. For 19 oxide and nitride films the median was 0.8 too, but that range was 0.5 to 1.6, and it predicted the changes between one laboratory's films no better than assuming none. In–Zn and In–Ga–Zn oxides read 0.45 to 0.75, and no oxide of Hf or Zr could be checked. Other temperatures are nearly unchecked, and the cold values can be much lower still, as Si₃N₄'s was at 100 K.", "cautions": ["Some of these results are doubtful; see the notes after them."], "at_300_k_w_per_m_k": 0.997, "along_x_y_and_z_at_300_k_w_per_m_k": [1.03, 0.947, 1.01], "by_temperature_w_per_m_k": {"100 K": 0.49, "150 K": 0.689, "200 K": 0.83, "250 K": 0.928, "300 K": 0.997, "400 K": 1.08, "500 K": 1.13, "600 K": 1.16}, "notes_on_the_results": {"cautions": ["In this cell, some interpolated modes away from Γ are imaginary, and are left out.", "In this cell, halving or doubling the Gaussian changes the value at 100 K by 11%."]}}, "dielectric_response": {"method": "Perturbation theory in r²SCAN+rVV10 by our DFT code, on a shifted 2×2×2 mesh, with the ions' part from the harmonic modes at Γ. One soft mode can dominate that part in a cell.", "known_error": "These weren't themselves checked against measurements. In 356 oxide cells both constants were a median 2% above those of a method in VASP, whose static constant erred by about 25% against measured oxides. That one was 1.6 to 1.8 times too high for five of nine films with much La or Zr, and only 0.4 to 0.6 of the four highest measured constants, those of Nb₂O₅, SrTa₂O₆, LaLuO₃ and a bismuth borate.", "electronic_dielectric_constant": 5.35, "static_dielectric_constant": 25.2, "mean_born_charges_e": {"Al": 2.91, "N": -3.26, "O": -2.67, "Zr": 5.09}}, "notes_on_the_results": {"remarks": ["2 of the 6 melts showed Bragg peaks at first, and ended amorphous only when cooled again, faster."]}, "run_times": ["r²SCAN+rVV10 relaxation, perturbation theory with a field and Allen–Feldman sums in our DFT code (96 atoms): 438 s on 16 vCPUs (AMD EPYC)."]}